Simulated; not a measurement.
{"formula": "CuZn2InS4", "space_group": "I-42m", "property": "point defect", "of": {"defect": "S vacancy"}, "method": {"name": "r²SCAN supercell at one k-point, searched from several starting structures in PBEsol, corrected for its size, and set against HSE06's band edges", "program": "VASP 6.6.1, with our DFT code for the band edges and the permittivity, and pydefect 0.10.1 for the correction", "known_error": "Seven anion vacancies' levels were 0.6 eV from measured ones on average; formation energies were 0.5 eV off for Schottky and Frenkel pairs, nearly all in halides, and a like calculation of neutral oxygen vacancies was 0.8 eV off."}, "notes": ["Charges from +2 to −2 were calculated, in a supercell of 48 atoms whose images lie 10.2 Å apart. There, at one mean-value k-point, away from Γ, VASP relaxed 13 defect structures with PBEsol, and then, with r²SCAN, the best at each charge that the defect held. A relaxation stops, often at its first step in the second functional, once it is predicted to gain under 4 meV more in the first or 8 meV in the second, and that gain is counted. One that runs out of steps may have up to 50 meV left. The size correction (after Kumagai and Oba) uses a static permittivity of 9.5 to 9.8 by axis.", "The remaining notes are on the crystal's structure and ground state.", "r²SCAN puts Cu's and Ag's filled d levels too high, so such a compound's gap is typically 0.6 to 1.1 eV too narrow, and can close."], "caution": "Some of these results are doubtful; see the notes after them.", "values": {"host_band_gap_eV": 2.04, "stable_charges": [2, 0], "further_charges_may_be_stable": true, "transition_levels": [{"charges": "+2/0", "above_valence_band_eV": 0.53, "below_conduction_band_eV": 1.51}], "formation_energy_with_fermi_level_at_valence_band_top_eV": {"+2": 0.73, "+1": 1.32, "0": 1.8, "-1": 4.13, "-2": 6.22}, "formation_energy_with_fermi_level_in_mid_gap_eV": 1.8, "growth_for_these_energies": {"favours_the_defect": "most", "chemical_potentials_from_elements_at_0_K_eV": {"S": -1.16}, "in_equilibrium_with": ["elemental Cu", "solid CuInS₂ from the Materials Project", "solid InS from the Materials Project"]}, "opposite_growth": {"chemical_potentials_from_elements_at_0_K_eV": {"S": -0.05}, "in_equilibrium_with": ["solid CuInS₂ from the Materials Project", "solid Cu₂InS₃ from Alexandria", "solid CuIn₅S₈ from the Materials Project"], "adds_to_formation_energy_eV": 1.11}, "capture_of_a_carrier": {"charge_before": 2, "captures": "electron", "zero_phonon_line_eV": 1.46, "relaxation_energy_eV": 1.37, "mean_phonon_energy_meV": 15, "huang_rhys_factor": 88.8, "classical_barrier_to_nonradiative_capture_eV": 0.0, "emission_peak_if_radiative_eV": null, "emission_width_at_300_K_eV": null}}, "structure": {"cell": {"a": 5.454, "c": 10.958}, "sites": [["Cu", "2a", 0, 0, 0], ["Zn", "4d", 0, 0.5, 0.25], ["In", "2b", 0, 0, 0.5], ["S", "8i", 0.2362, 0.2362, 0.1286]], "relaxed_in": "r²SCAN", "starting_structure": "a calculated one from the Materials Project"}, "ground_state": {"method": "r²SCAN", "program": "our DFT code", "energy_above_hull_meV_per_atom": 5, "magnetic_order": "none"}, "notes_on_the_results": {"notes": ["Aligned by the mean electrostatic potential, HSE06's valence-band top lies 0.67 eV below r²SCAN's, and its conduction-band bottom 0.16 eV above r²SCAN's, whose gap is 1.21 eV with the supercell's settings. Unless it is said below, a deep level stays put while those edges move, so its depth changes by that edge's shift.", "The level (+2/0) takes more than one electron at once, but there the charge +1 lies 0.05 eV higher, so near that a negative U isn't shown. No negative state was found to be stable in the gap (though the crossing (0/−1) lies only 0.29 eV inside the conduction band).", "At a charge of +2, its nearest Cu (at first 2.30 Å away) moves about 0.55 Å outwards, its 2 nearest Zn (at first 2.34 Å away) move about 0.6 Å outwards, and its nearest In (at first 2.48 Å away) moves about 0.65 Å outwards. At a charge of 0, its nearest Cu (at first 2.30 Å away) moves about 0.5 Å outwards, its 2 nearest Zn (at first 2.34 Å away) move by up to 0.4 Å outwards and 0.2 Å inwards, and its nearest In (at first 2.48 Å away) moves about 0.7 Å inwards.", "At a charge of −2 it or the atoms near it can rearrange, but the best such structure that was found misses being stable by 0.34 eV where it comes nearest: its nearest Cu (at first 2.30 Å away) moves by under 0.05 Å on average, its 2 nearest Zn (at first 2.34 Å away) move about 0.35 Å inwards, and its nearest In (at first 2.48 Å away) moves about 0.75 Å inwards.", "These energies put the crystal 5 meV per atom above its competing phases of other formulas, which is within the functional's error, so it is taken as level with them, which narrows the chemical potentials' range or fixes them.", "At a charge of +2 the defect can capture an electron from the conduction-band bottom, which frees 1.46 eV. The atoms then move, by 10.8 amu^½ Å in mass-weighted distance, and give 1.37 eV to phonons, so the emission peaks at 0.09 eV. Of that relaxation, 0.06 eV is the correction for the cell's size, mostly for the ions' polarisation beyond it. The motion and its forces are only those within the cell. By the forces that set off that motion, the phonons' mean energy is 15 meV, and so the Huang–Rhys factor is 89. That makes the band 0.34 eV wide at half its height in the cold, and 0.63 eV at 300 K. The two states' parabolas cross 0.00 eV up, which is the classical barrier to capture without light. Any error in HSE06's gap passes into these energies. This capture is at the level (+2/+1), 0.58 eV above the valence-band top and 1.46 eV below the conduction-band bottom. That isn't among the levels above, since the state at a charge of +1 misses being stable by 0.05 eV where it comes nearest. In that state, with one unpaired electron and 38% of the atoms' spin on one In, its nearest Cu (at first 2.30 Å away) moves about 0.5 Å outwards, its 2 nearest Zn (at first 2.34 Å away) move about 0.5 Å outwards, and its nearest In (at first 2.48 Å away) moves about 0.3 Å inwards. Stiff modes rule the phonons' mean energy, so the Huang–Rhys factor is a lower bound. By these energies so much of what the capture frees goes to phonons that it would hardly give light, so its peak and width are only for information. In our tests in GaN, this method's emission peaks were 0.15 to 0.9 eV too low.", "The level (+2/0) lies inside r²SCAN's own valence band, and would leave the gap if it moved with that edge to HSE06's."]}, "run_times": {"this_property": ["Our DFT code, r²SCAN single point (8 atoms, 75 k-points): 5 s on 4 vCPUs (Intel Xeon 6975P-C).", "Our DFT code, HSE06 single point (8 atoms, 5×5×5 k-mesh): 33 s on 16 vCPUs (AMD EPYC).", "Our DFT code, r²SCAN single point with band energies (8 atoms, 147 k-points, bands at 4 k-points): 5 s on 4 vCPUs (Intel Xeon 6975P-C).", "Our DFT code, r²SCAN DFPT Γ-point phonons, permittivity and Born charges with their ground state (8 atoms, 147 k-points, further k-points of its own for the field's response): 79 s on 4 vCPUs (Intel Xeon 6975P-C).", "pydefect, finite-size charge corrections, 16 runs: 2 to 3 s each on 4 vCPUs (AMD EPYC), summing to 35 s.", "Its runs, timed or not, include those on the perfect crystal, and any on an element, but not those behind its hull of competing phases."]}}